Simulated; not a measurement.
{"formula": "PdNF", "space_group": "P-1", "property": "dielectric response", "method": {"name": "r²SCAN perturbation theory for the field, and r²SCAN+rVV10 finite displacements for the vibrations, at 0 K", "program": "dft", "known_error": "In our tests against measurements, in r²SCAN, electronic permittivities were typically 5% off (81 crystals)."}, "notes": ["HSE06, or a U, can also open a gap in a crystal that is really a metal, and an insulator's response then doesn't apply to it."], "caution": "The crystal's structure or ground state is in some doubt; see the notes after the results.", "values": {"static_permittivity": null, "electronic_permittivity": null, "ionic_permittivity": null, "refractive_index": null, "principal_refractive_indices": null, "birefringence": null, "reflectance_below_the_gap": null, "electronic_polarisability_Å3_per_formula_unit": null, "static_permittivity_tensor": null, "electronic_permittivity_tensor": null, "born_charges_e": null, "infrared_active_frequencies_cm-1": null, "permittivity_that_each_adds": null, "other_optical_frequencies_cm-1": null, "highest_polar_longitudinal_frequency_cm-1": null}, "structure": {"cell": {"a": 3.085, "b": 5.086, "c": 5.495, "alpha": 83.25, "beta": 75.62, "gamma": 78.21}, "sites": [["Pd", "2i", 0.2125, 0.2888, 0.099], ["N", "2i", 0.0389, 0.4538, 0.4086], ["F", "2i", 0.419, 0.1053, 0.7792]], "relaxed_in": "r²SCAN+rVV10", "starting_structure": "a calculated one from the Alexandria database"}, "ground_state": {"method": "r²SCAN+rVV10", "program": "dft", "energy_above_hull_meV_per_atom": 111, "magnetic_order": "none"}, "notes_on_the_results": {"notes": ["No permittivity is given. In r²SCAN+rVV10 the crystal has no gap, so it screens a steady field completely.", "The crystal has no gap in r²SCAN+rVV10, and a separate run found one of 0.57 eV in HSE06.", "The remaining notes are on the crystal's structure and ground state.", "The ground state's bands, in r²SCAN+rVV10, touch or overlap only slightly, and that functional can close a real gap."]}}